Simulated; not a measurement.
{"defect": "interstitial H", "place": "0.5 Å into the amorphous SiO₂ from interface 1, strained Si₀.₇₅Ge₀.₂₅(110) under nitrided SiO₂", "stack": "nitrided SiO₂ on strained Si₀.₇₅Ge₀.₂₅(110)", "series": ["interstitial H beside site 220 in a stack of nitrided SiO₂ on Si(110), and in stacks of the same bonding, by the channel's share of Ge"], "model": "The clean cell has 235 atoms and is 10.9 × 11.5 Å in the plane. It repeats 19 Å of Si₀.₇₅Ge₀.₂₅ and 13 Å of amorphous SiO₂, with no vacuum. In the plane the Si₀.₇₅Ge₀.₂₅ has r²SCAN's lattice constant of Si (a = 5.444 Å). The alloy has its share of Ge in each plane, at random, but its atoms that bond to the film's anions are all Si, and so are those that bear H. Its band edges are those of a 16-atom cell, which in r²SCAN lay within 0.06 eV (about 10% of the gap) of the mean of six random 64-atom ones. The film is one small, fully bonded network of about 2.3 g/cm³, which stands in for the glass. It has five N atoms near interface 1 and three near interface 2, but its band edges and permittivity are taken as the pure oxide's. The channel's atoms with one, two and three bonds to O or N number 11, 0 and 0 at interface 1, and 10, 0 and 1 at interface 2. The cell has the bonds of a model of nitrided SiO₂ on Si(110). That is one of 48 networks that were annealed by switching bonds under a model of springs, with four H atoms on chosen sorts of site. The learned potential PET-MAD relaxed the lowest, and r²SCAN chose among eight for a low energy, a clean gap, a small field in the channel and a usual density. The cell was aged until 47 anneals and pushes with PET-MAD proposed nothing that r²SCAN put 0.01 eV lower. r²SCAN then relaxed its atoms and its period. A real interface has many local structures, and this is only one.", "method": "Plane-wave PAW DFT in our DFT code, with waves that fade out about a cutoff of 510 eV and end at 561, the one k-point (¼, ¼, ¼) and 0.01 eV of Gaussian smearing. The meta-GGA r²SCAN and the screened hybrid HSE06 each relaxed all the atoms, at a fixed lattice. The learned potential PET-MAD, which knows no charge, relaxed 78 starts near this site and proposed 27 forms. Rough neutral single points, and then the relaxed states' orbitals, suggested which charges could be stable with the Fermi level between about -1.6 and 2.5 eV on HSE06's scale below. No charge past ±4 was tried, nor past ±2 in a cell that differs from the clean one only by an O atom or an added H. r²SCAN relaxed the likeliest forms, and some that were built by rule, with the charge +1, 0 or −1. In each charge that it held, it also relaxed any new form among the lowest two that another learned potential found from those forms and 32 or more distortions. That search had two rounds, whose starts and forms are counted together, repeats included. The second had more and other distortions, and handed up to twice as many forms to r²SCAN. HSE06 relaxed the lowest of them and further starts, with the charge +1, 0 or −1. Each charge's lowest state was then solved again, in every functional, with a free spin and a search for lower electronic states. A charge counts only if it stays at the defect. Its periodic images are removed by this study's own solution of Komsa and Pasquarello's model, with a Gaussian charge and a fitted dipole between layers of calculated permittivity, lined up at the far atoms. As a check, HSE06 relaxed each state again in a cell of twice the area, without that search. A layer's band edges are calculated apart, in the same functional on a k-mesh, and lined up by the potential at its inner atoms. They are the bulk material's, and lack a thin layer's confinement, though a monolayer's are those of the lone sheet. A crystal's have r²SCAN's shift from spin–orbit coupling, which nothing else has, and a glass's lie in the tails of its bands. No energy has vibrations or temperature.", "known_errors": "Against 10 measured levels of dangling bonds at Si and SiC under SiO₂, HSE06 was 0.58 eV off on average (28% of the gap). That failed our check, as it did no better between like cases than predicting no change. On Si its +1/0 levels were on average 0.31 eV too low (28%), and its 0/−1 levels 0.13 eV too high (12%). On SiC those of a C adatom over a second-layer C, which may not be the measured centre, were 2.01 eV too high (62%). Against 46 measured levels of main-group defects in bulk crystals, placed in the middle of such stacks' channels, HSE06 gave a value for 43, and was 0.13 eV off on average (7% of the gap). That missed our marks, but beat predicting no change between like cases. Against 24 measured levels of transition metals placed likewise, HSE06 was 0.18 eV off on average (13% of the gap). That passed our check. Against 9 measured levels in insulators, which are less surely assigned, HSE06 gave a value for 7, and was 0.54 eV off on average (8% of the insulator's calculated gap), mostly too low. That missed our marks, but beat predicting no change between like cases. Against 36 measured valence offsets at insulators, HSE06 was 0.73 eV off on average (36% of their size), mostly too low. That missed our marks, but beat predicting no change between like cases. HSE06's isotropic hyperfine couplings were a median of 22% from 9 measured ones. That missed our marks, but beat predicting no change between like cases. A 4×4 k-mesh moved r²SCAN's formation energies of seven defects by up to 0.03 eV (about 1%) in a stack on Si that is 12 Å wide, and a Si vacancy's by 0.18 eV (about 5%) in one of 11 Å. The search for forms had one round unless the method says two, and it can miss a lower one, above all in a glass. After one round, a harder search put some charge over 0.1 eV lower in r²SCAN in 18 of 70 random defects, by 0.55 eV on average (19% of those formation energies) and up to 1.3. After two, a third round did so in 8 of 50 others, by 0.47 eV on average (23% of those formation energies) and up to 1.0. A state with fewer than two unpaired electrons had our DFT code's light search for lower electronic states, and its standard one lowered none of 180 such states. In 139 defects, VASP's r²SCAN levels on the same structures differed by 0.02 eV on average (0.8% of the first layer's HSE06 gap).", "notes": ["In HSE06's charge 0 the H is no atom or hydride, but still a proton on an anion, and each electron beyond charge +1 lies on the stack's own atoms beside it.", "The defect may have further levels in its own layer's wider gap, since a charge whose orbital lies in the bands of Si₀.₇₅Ge₀.₂₅ can't be kept on it here.", "At a level outside the gap of Si₀.₇₅Ge₀.₂₅, one of the two charges would in time give its carrier to those bands. It stays at the defect here, since this thin cell's gap is wider or its own atoms hold it."], "conventions": "Edges, levels and orbitals count from each functional's own valence edge of Si₀.₇₅Ge₀.₂₅, where that layer comes nearest to the defect. A formation energy has the Fermi level there, and exchanges atoms with H₂ molecules. Atoms keep their numbers in the clean stack. The near atoms' places count from the defect's centre, with z across the layers. Each is at its periodic image nearest that, so a bond may cross the cell's edge. An IAO charge is an atom's charge in our DFT code's intrinsic atomic orbitals. A distortion includes any shift of whole layers against each other, which so small a cell can exaggerate.", "band_edges_eV": {"HSE06": {"Si₀.₇₅Ge₀.₂₅": {"valence": 0.0, "conduction": 0.9}, "amorphous SiO₂": {"valence": -3.78, "conduction": 3.69}}, "HISS": {"Si₀.₇₅Ge₀.₂₅": {"valence": 0.0, "conduction": 1.16}, "amorphous SiO₂": {"valence": -4.26, "conduction": 4.28}}, "TASK": {"Si₀.₇₅Ge₀.₂₅": {"valence": 0.0, "conduction": 0.82}, "amorphous SiO₂": {"valence": -3.56, "conduction": 4.94}}, "r²SCAN": {"Si₀.₇₅Ge₀.₂₅": {"valence": 0.0, "conduction": 0.55}, "amorphous SiO₂": {"valence": -3.18, "conduction": 3.18}}, "G₀W₀ from HSE06, in the bulk crystal, on HSE06's scale, with no like correction to the defect's levels": {"known_error": "G₀W₀'s edges aren't shown to be better than the hybrids'. It has no vertex terms or vibrations, its gap of Si is 1.41 eV, or 26% over the 1.12 measured at room temperature, and a start from r²SCAN made seven crystals' gaps 6 to 15% narrower.", "Si₀.₇₅Ge₀.₂₅": {"valence": -0.55, "conduction": 0.61}}}, "lowest held charges as the Fermi level rises through the gap of Si₀.₇₅Ge₀.₂₅": {"HSE06": ["+1"], "HISS": ["+1"], "TASK": ["+1", "−1"], "r²SCAN": ["+1"]}, "charge_transition_levels": [{"charges": "+1/0", "eV": {"HSE06": 1.4, "HISS": 1.59, "TASK": 1.15, "r²SCAN": 1.08}, "against Si₀.₇₅Ge₀.₂₅": {"over the conduction edge": ["HSE06", "HISS", "TASK", "r²SCAN"]}, "in_HSE06": {"both_charges_can_be_the_lowest": false, "mass_weighted_distortion_angstrom_root_u": 4.1, "note": "The two charges differ in their bonds, so the distortion and any relaxation energy include that rebonding, which may have a barrier.", "from the edges of Si₀.₇₅Ge₀.₂₅, eV": {"over_valence": 1.4, "under_conduction": -0.5}, "from the edges of amorphous SiO₂, eV": {"over_valence": 5.18, "under_conduction": 2.3}, "at the fixed atoms of charge 0": {"vertical_level_eV": 0.58, "relaxation_energy_eV": 0.82}, "eV in a cell of twice the area": 1.4}}, {"charges": "+1/−1", "eV": {"HSE06": 1.03, "HISS": 1.25, "TASK": 0.71, "r²SCAN": 0.73}, "against Si₀.₇₅Ge₀.₂₅": {"over the conduction edge": ["HSE06", "HISS", "r²SCAN"], "in the gap": ["TASK"]}, "in_HSE06": {"both_charges_can_be_the_lowest": true, "mass_weighted_distortion_angstrom_root_u": 5.5, "note": "The two charges differ in their bonds, so the distortion and any relaxation energy include that rebonding, which may have a barrier.", "from the edges of Si₀.₇₅Ge₀.₂₅, eV": {"over_valence": 1.03, "under_conduction": -0.13}, "from the edges of amorphous SiO₂, eV": {"over_valence": 4.81, "under_conduction": 2.66}, "eV in a cell of twice the area": 1.04}}, {"charges": "0/−1", "eV": {"HSE06": 0.66, "HISS": 0.92, "TASK": 0.28, "r²SCAN": 0.38}, "against Si₀.₇₅Ge₀.₂₅": {"in the gap": ["HSE06", "HISS", "TASK", "r²SCAN"]}, "in_HSE06": {"both_charges_can_be_the_lowest": false, "mass_weighted_distortion_angstrom_root_u": 7.2, "note": "The two charges differ in their bonds, so the distortion and any relaxation energy include that rebonding, which may have a barrier.", "from the edges of Si₀.₇₅Ge₀.₂₅, eV": {"over_valence": 0.66, "under_conduction": 0.23}, "from the edges of amorphous SiO₂, eV": {"over_valence": 4.44, "under_conduction": 3.03}, "at the fixed atoms of charge −1": {"vertical_level_eV": 0.19, "relaxation_energy_eV": 0.48}, "eV in a cell of twice the area": 0.67}}], "U = E(q+1) + E(q−1) − 2E(q), in eV, by q": {"0": {"HSE06": -0.73, "HISS": -0.67, "TASK": -0.87, "r²SCAN": -0.7}}, "charge_states": [{"charge": "+1", "formation_energy_eV": {"HSE06": -0.14, "HISS": -0.32, "r²SCAN": 0.16}, "in_HSE06": {"net_spin_moment_mu_B": 0, "atoms": [{"atom": "H236", "bonds_angstrom": {"N126": 1.031}, "iao_charge": 0.32}], "new_bonds_angstrom": {"N126–H236": 1.03}, "largest_move_of_a_host_atom_angstrom": {"within 5 Å": 0.15, "beyond": 0.04}, "included_correction_for_periodic_images_eV": 0.09, "near_atoms_angstrom": {"H236": [0.02, -0.03, 0.02], "N126": [-0.58, 0.74, 0.36], "O220": [1.87, -0.43, 0.07], "O222": [-0.38, -2.2, -0.05], "Si143": [0.63, 1.83, 1.19], "Si113": [-1.39, 1.28, -1.32], "Si141": [-1.96, 0.01, 1.38], "Si150": [2.17, -0.6, 1.67], "Si153": [-0.26, -2.37, 1.57], "N127": [1.56, 0.89, 2.32], "O182": [1.47, 2.63, 0.05], "O176": [1.2, -1.84, 2.08], "Si114": [2.64, -0.64, -1.4], "N125": [-1.53, -1.4, 2.25], "Si117": [-2.77, -0.58, -1.31], "O183": [-3.13, -0.37, 0.32], "Si119": [-1.45, -2.49, -1.3]}}, "change of HSE06's formation energy in a cell of twice the area, eV": 0.0, "higher_forms_without_the_electronic_search": {"r²SCAN": [{"eV_higher": 0.73, "net_spin_moment_mu_B": 0, "new_bonds_angstrom": {"O220–H236": 1.02}}, {"eV_higher": 0.77, "net_spin_moment_mu_B": 0, "new_bonds_angstrom": {"O222–H236": 1.02}}, {"eV_higher": 0.83, "net_spin_moment_mu_B": 0, "new_bonds_angstrom": {"Si114–H236": 1.57, "Si120–H236": 1.58}, "broken_bonds_angstrom": {"Si114–Si120": 3.02}}, {"eV_higher": 1.19, "net_spin_moment_mu_B": 0, "new_bonds_angstrom": {"Si103–H236": 1.59, "Si114–H236": 1.58}, "broken_bonds_angstrom": {"Si103–Si114": 2.81}}]}}, {"charge": "0", "formation_energy_eV": {"HSE06": 1.26, "HISS": 1.27, "r²SCAN": 1.24}, "in_HSE06": {"net_spin_moment_mu_B": 1, "atoms": [{"atom": "H236", "bonds_angstrom": {"N126": 1.012}, "iao_charge": 0.31}, {"atom": "Si113", "bonds_angstrom": {"Si118": 2.282, "Si117": 2.286, "Ge105": 2.296}, "bond_angles_degrees": [111.5, 118.4, 127.0], "iao_charge": -0.1, "iao_charge_in_the_clean_stack": 0.38}, {"atom": "N126", "bonds_angstrom": {"H236": 1.012, "Si143": 1.723, "Si141": 1.73}, "bond_angles_degrees": [109.9, 115.4, 126.2], "iao_charge": -1.03, "iao_charge_in_the_clean_stack": -1.08}], "new_bonds_angstrom": {"N126–H236": 1.01}, "broken_bonds_angstrom": {"Si113–N126": 2.74}, "largest_move_of_a_host_atom_angstrom": {"within 5 Å": 0.65, "beyond": 0.18}, "hirshfeld_spins": {"Si113": 0.4, "N126": 0.06}, "hyperfine_couplings_MHz": [{"atom": "Si113", "isotope": "Si-29", "isotropic": -115.9, "principal_values": [-236.4, -55.9, -55.3]}, {"atom": "Si95", "isotope": "Si-29", "isotropic": -65.8, "principal_values": [-70.0, -65.4, -62.1]}, {"atom": "Si107", "isotope": "Si-29", "isotropic": -35.5, "principal_values": [-38.9, -35.8, -31.8]}, {"atom": "N126", "isotope": "N-14", "isotropic": 25.3, "principal_values": [22.2, 22.2, 31.5]}], "localised_orbitals": [{"eV": 0.62, "spin": "up", "filling": 1.0, "share_on_the_near_atoms": 0.5, "largest_shares": {"Si113": 0.36, "N126": 0.06}}], "included_correction_for_periodic_images_eV": 0.0, "near_atoms_angstrom": {"H236": [0.0, 0.0, 0.0], "N126": [-0.48, 0.65, 0.61], "O220": [1.94, -0.46, 0.1], "O222": [-0.36, -2.25, -0.04], "Si143": [0.65, 1.77, 1.27], "Si141": [-1.87, 0.02, 1.42], "Si113": [-1.63, 1.4, -1.76], "Si150": [2.2, -0.61, 1.71], "Si153": [-0.25, -2.37, 1.59], "O182": [1.49, 2.6, 0.13], "O176": [1.21, -1.83, 2.11], "N127": [1.67, 0.89, 2.39], "Si114": [2.65, -0.64, -1.38], "Si117": [-2.73, -0.55, -1.3], "O183": [-3.04, -0.33, 0.32], "N125": [-1.56, -1.45, 2.27], "Si119": [-1.43, -2.47, -1.29], "Ge105": [0.02, 1.37, -3.36], "Si118": [-2.79, 3.22, -1.03]}}, "change of HSE06's formation energy in a cell of twice the area, eV": 0.0, "higher_forms_without_the_electronic_search": {"HSE06": [{"eV_higher": 0.13, "net_spin_moment_mu_B": 1, "new_bonds_angstrom": {"Si110–H236": 1.49}, "broken_bonds_angstrom": {"Si110–Si111": 2.75}}], "r²SCAN": [{"eV_higher": 0.04, "net_spin_moment_mu_B": 1, "new_bonds_angstrom": {"Si110–H236": 1.49}, "broken_bonds_angstrom": {"Si110–Si111": 2.73}}, {"eV_higher": 0.6, "net_spin_moment_mu_B": 1, "new_bonds_angstrom": {"Si103–H236": 1.58}}, {"eV_higher": 0.66, "net_spin_moment_mu_B": 1, "new_bonds_angstrom": {"Si113–H236": 1.75, "Si117–H236": 1.68}}]}}, {"charge": "−1", "formation_energy_eV": {"HSE06": 1.92, "HISS": 2.19, "r²SCAN": 1.62}, "in_HSE06": {"net_spin_moment_mu_B": 0, "atoms": [{"atom": "H236", "bonds_angstrom": {"Si110": 1.509}, "iao_charge": -0.18}], "new_bonds_angstrom": {"Si110–H236": 1.51}, "largest_move_of_a_host_atom_angstrom": {"within 5 Å": 0.3, "beyond": 0.29}, "included_correction_for_periodic_images_eV": 0.04, "near_atoms_angstrom": {"N126": [-0.65, 0.87, 0.38], "O220": [1.91, -0.4, 0.02], "O222": [-0.52, -2.1, -0.04], "Si113": [-1.3, 1.27, -1.24], "Si143": [0.57, 1.84, 1.14], "Si141": [-1.89, 0.1, 1.34], "Si150": [2.15, -0.57, 1.61], "Si153": [-0.28, -2.3, 1.54], "N127": [1.55, 0.92, 2.28], "O176": [1.2, -1.81, 2.04], "N125": [-1.52, -1.33, 2.26], "O182": [1.44, 2.67, 0.04], "Si114": [2.65, -0.62, -1.44], "Si117": [-2.74, -0.54, -1.33], "O183": [-3.09, -0.34, 0.3], "Si119": [-1.46, -2.46, -1.35], "H236": [1.11, -3.35, -0.8], "Si110": [2.24, -4.33, -1.02]}}, "change of HSE06's formation energy in a cell of twice the area, eV": 0.01, "higher_forms_without_the_electronic_search": {"r²SCAN": [{"eV_higher": 0.53, "net_spin_moment_mu_B": 0, "new_bonds_angstrom": {"Si103–H236": 1.6}}, {"eV_higher": 0.66, "net_spin_moment_mu_B": 0, "new_bonds_angstrom": {"Si114–H236": 1.56}}, {"eV_higher": 0.8, "net_spin_moment_mu_B": 0, "new_bonds_angstrom": {"Si114–H236": 1.57}}]}}], "agreement_of_the_functionals": {"formation_energies_of_one_sign": "2 of 3"}, "run_times": ["r²SCAN relaxation in our DFT code, 31 runs (235 to 236 atoms): 61 to 559 s each on 16 vCPUs (AMD EPYC, AMD EPYC 9755, Intel Xeon, Intel Xeon 6975P-C).", "search of the defect's forms with the learned potential PET-MAD, 2 runs (236 atoms): 625 to 649 s each on 16 vCPUs (AMD EPYC).", "r²SCAN single point with a search for lower states in our DFT code, 5 runs (235 to 236 atoms): 107 to 246 s each on 16 vCPUs (AMD EPYC, Intel Xeon).", "r²SCAN rough single points on the proposed forms in our DFT code, 5 runs (236 atoms): 42 to 153 s each on 16 vCPUs (AMD EPYC, AMD EPYC 9755).", "relaxations with a learned potential, and not DFT, 6 runs (236 atoms): 7 to 14 s each on one shared H100.", "HSE06 relaxation in our DFT code, 6 runs (235 to 236 atoms): 268 to 1,363 s each on 16 vCPUs (AMD EPYC, AMD EPYC 9755, Intel Xeon 6975P-C).", "HSE06 single point with a search for lower states in our DFT code (235 atoms): 37 s on one H200.", "HSE06 single point with a search for lower states in our DFT code, 5 runs (236 atoms): 33 to 39 s each on one H100.", "HISS single point with a search for lower states in our DFT code, 3 runs (236 atoms): 50 to 55 s each on one H100.", "HISS single point with a search for lower states in our DFT code (235 atoms): 57 s on one H200.", "TASK single point with a search for lower states in our DFT code, 3 runs (236 atoms): 12 to 19 s each on one H100.", "TASK single point with a search for lower states in our DFT code (235 atoms): 108 s on 16 vCPUs (AMD EPYC).", "r²SCAN relaxation in our DFT code (235 atoms): 12 s on one H100.", "HSE06 relaxation in our DFT code (470 atoms): 32 s on one H200.", "HSE06 relaxation in our DFT code, 3 runs (471 atoms): 35 to 74 s each on one H100."]}